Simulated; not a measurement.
{"formula": "C5H4CuNS", "space_group": "C2/c", "property": "orbital make-up of the electronic states", "method": {"name": "r²SCAN+rVV10, with Löwdin's projections of the states", "program": "our DFT code", "known_error": "In our tests on 61 crystals, our DFT code and VASP agreed within 0.05 eV on a centre and 1 point on a share nine times in ten, but another choice of orbitals often changes a share by 10 to 60% of itself, and typically moves a centre by 0.1 eV, or by 0.3 for an early metal's d and 0.7 for a metal's p."}, "notes": ["Our DFT code projects the states on free atoms' orbitals, made orthogonal by Löwdin's method, and our own script averages over energy, so counts and shares are approximate.", "A shell's centre is the mean energy of the middle 80% of its filled states, over all its element's atoms, and its marks are the means around their 10% and 90% points. Its count includes its share of the bonds, so a formally empty shell has one too.", "Energies are from the valence-band top, and states are counted down to −12 eV. A shell may have gaps between its marks, so its centre is a mean and needn't be a level. Weight in a distant band can pull a mark far out, and the centre too.", "The shares of the highest filled and the lowest empty state are means over any states that are degenerate with them. Those within 0.3 eV can differ, since a flatter band nearby can outweigh that state.", "The rest of the states lies in shells that aren't named, such as most elements' outer s, or in no orbital, as between the atoms. Most metals' empty p shells aren't projected on, so their neighbours' counts and shares take in part of that weight.", "The remaining notes are on the crystal's structure and ground state.", "r²SCAN+rVV10 puts Cu's and Ag's filled d levels too high, so such a compound's gap is typically 0.6 to 1.1 eV too narrow, and can close."], "caution": "Some of these results are doubtful; see the notes after them.", "values": {"filled_shells": {"N 2p": {"electrons_per_atom": 3.3, "centre_eV": -5.75, "lower_mark_eV": -9.0, "upper_mark_eV": -2.4}, "H 1s": {"electrons_per_atom": 0.6, "centre_eV": -7.29, "lower_mark_eV": -10.2, "upper_mark_eV": -4.8}, "Cu 3d": {"electrons_per_atom": 9.7, "centre_eV": -1.77, "lower_mark_eV": -3.8, "upper_mark_eV": -0.6}, "C 2p": {"electrons_per_atom": 2.6, "centre_eV": -6.29, "lower_mark_eV": -9.9, "upper_mark_eV": -2.9}, "S 3p": {"electrons_per_atom": 4.5, "centre_eV": -4.13, "lower_mark_eV": -7.3, "upper_mark_eV": -0.7}}, "shares_within_0.3_eV_of_the_valence_band_top_percent": {"Cu 3d": 52, "S 3p": 27, "C 2p": 9, "N 2p": 7, "the rest": 4}, "shares_within_0.3_eV_of_the_conduction_band_bottom_percent": {"C 2p": 60, "N 2p": 20, "S 3p": 6, "Cu 3d": 3, "H 1s": 1, "the rest": 10}, "shares_of_the_highest_filled_state_percent": {"Cu 3d": 54, "S 3p": 24, "N 2p": 8, "C 2p": 8, "H 1s": 1, "the rest": 5}, "shares_of_the_lowest_empty_state_percent": {"C 2p": 60, "N 2p": 23, "S 3p": 4, "Cu 3d": 2, "H 1s": 1, "the rest": 10}}, "structure": {"cell": {"a": 18.068, "b": 10.522, "c": 11.233, "beta": 129.39}, "sites": [["N", "4e", 0, 0.0908, 0.25], ["N", "8f", 0.1635, 0.3229, 0.6824], ["H", "8f", 0.0501, 0.1554, 0.982], ["H", "8f", 0.0509, 0.0792, 0.4744], ["H", "8f", 0.174, 0.3874, 0.051], ["H", "8f", 0.1659, 0.4133, 0.5214], ["H", "8f", 0.1809, 0.1801, 0.3876], ["H", "8f", 0.1761, 0.2223, 0.8521], ["Cu", "4e", 0, 0.2776, 0.25], ["Cu", "8f", 0.0434, 0.4138, 0.6106], ["C", "4e", 0, 0.8222, 0.25], ["C", "8f", 0.0277, 0.0237, 0.3745], ["C", "8f", 0.0277, 0.1072, 0.8788], ["C", "8f", 0.1654, 0.2968, 0.2146], ["C", "8f", 0.2079, 0.323, 0.1475], ["C", "8f", 0.2109, 0.2063, 0.3328], ["C", "8f", 0.2043, 0.3478, 0.618], ["C", "8f", 0.209, 0.2392, 0.7996], ["S", "4e", 0, 0.657, 0.25], ["S", "8f", 0.0603, 0.372, 0.1549]], "relaxed_in": "r²SCAN+rVV10", "starting_structure": "a measured one from the Crystallography Open Database"}, "ground_state": {"method": "r²SCAN+rVV10", "program": "our DFT code", "energy_above_hull_meV_per_atom": 215, "magnetic_order": "none"}, "notes_on_the_results": {"notes": ["What a shell has below the lowest energy that is counted, as in the 2s bands of N, O and F, is left out, so its count can be short. That limit may run through a band here, so the marks and centres of H 1s may depend on it.", "The remaining notes are on the crystal's structure and ground state.", "Its volume ends 5% smaller than in the measured structure from which it began."]}, "run_times": {"this_property": ["Our DFT code, r²SCAN+rVV10 single point with density of states (72 atoms, 4×4×4 k-mesh, 8×8×8 k-mesh for the density of states): 5.9 min on 16 vCPUs (AMD EPYC)."]}}